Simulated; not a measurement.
{"formula": "Ce2AcUO8", "space_group": "Pmmm", "property": "orbital make-up of the electronic states", "method": {"name": "r²SCAN+U (U = 1 eV on Ce and 1 eV on uranium), with Löwdin's projections of the states", "program": "dft", "known_error": "We haven't tested it with a U on an f shell, and without a U another choice of orbitals often changes a share by 10 to 60% of itself, and typically moves a centre by 0.1 eV, or by 0.3 for an early metal's d and 0.7 for a metal's p."}, "notes": ["The DFT code projects the states on free atoms' orbitals, made orthogonal by Löwdin's method, and our own script averages over energy, so counts and shares are approximate.", "A shell's centre is the mean energy of the middle 80% of its filled states, over all its element's atoms, and its marks are the means around their 10% and 90% points. Its count includes its share of the bonds, so a formally empty shell has one too.", "What a shell has below the lowest energy that is counted, as in the 2s bands of N, O and F, is left out, so its count can be short.", "Energies are from the valence-band top, and states are counted down to −12 eV. A shell may have gaps between its marks, so its centre is a mean and needn't be a level. Weight in a distant band can pull a mark far out, and the centre too.", "The U lowers the filled states of the shell that it acts on and raises the empty ones, so these figures depend on its size.", "In reality the 5f states of U are much changed by spin–orbit coupling and by correlation, which are left out, so their figures are only a rough guide.", "The shares of the highest filled and the lowest empty state are means over any states that are degenerate with them. Those within 0.3 eV can differ, since a flatter band nearby can outweigh that state.", "The rest of the states lies in shells that aren't named, such as most elements' outer s, or in no orbital, as between the atoms. Most metals' empty p shells aren't projected on, so their neighbours' counts and shares take in part of that weight.", "The d shells of Ce, Ac and U are wide enough to take in part of the neighbours' states, so their weight in the filled states can be too high.", "The f shell of Ac is empty in the free atom, so its count is mixed in from other states, and its weight in the filled states depends much on the projection.", "These states are calculated without spin–orbit coupling, which would split Ce 4f.", "The remaining notes are on the crystal's structure and ground state.", "The ground state's moments on uranium are the spins alone, without the orbital moments that spin–orbit coupling brings. The real moments on uranium, and their order, may be quite different, or they may vanish.", "In our tests on UO₂, CeO₂ and CeF₃, the gap in r²SCAN+U was about 1 to 3 eV too narrow (against the measured gaps in Chen and Kaltsoyannis, J. Phys. Chem. C 126, 11426, 2022; Lukens et al., Chemical Science, 2023; and Itoh et al., Journal of Luminescence, 2009).", "With spin–orbit coupling a gap in r²SCAN+U is usually too narrow, so it needn't be nearer the real one than the gap without.", "r²SCAN+U can choose the wrong magnetic order, or give one to a crystal that really has none."], "caution": "The crystal's structure or ground state is in some doubt; see the notes after the results.", "values": {"filled_shells": {"Ce 5d": {"electrons_per_atom": 1.3, "centre_eV": -3.83, "lower_mark_eV": -4.9, "upper_mark_eV": -2.3}, "Ce 4f": {"electrons_per_atom": 0.8, "centre_eV": -2.3, "lower_mark_eV": -3.6, "upper_mark_eV": -1.5}, "Ac 6d": {"electrons_per_atom": 1.1, "centre_eV": -3.47, "lower_mark_eV": -4.6, "upper_mark_eV": -2.1}, "Ac 5f": {"electrons_per_atom": 0.5, "centre_eV": -2.61, "lower_mark_eV": -4.2, "upper_mark_eV": -1.6}, "U 6d": {"electrons_per_atom": 1.5, "centre_eV": -4.3, "lower_mark_eV": -5.1, "upper_mark_eV": -2.7}, "U 5f": {"electrons_per_atom": 2.5, "centre_eV": -1.89, "lower_mark_eV": -3.8, "upper_mark_eV": 0.0}, "O 2p": {"electrons_per_atom": 4.6, "centre_eV": -2.98, "lower_mark_eV": -4.6, "upper_mark_eV": -1.7}}, "shares_within_0.3_eV_of_the_valence_band_top_percent": {"U 5f": 77, "O 2p": 17, "Ce 4f": 4, "Ce 5d": 1, "the rest": 2}, "shares_within_0.3_eV_of_the_conduction_band_bottom_percent": {"Ce 4f": 95, "U 5f": 2, "O 2p": 2}, "shares_of_the_highest_filled_state_percent": {"U 5f": 74, "O 2p": 21, "Ce 4f": 3, "the rest": 1}, "shares_of_the_lowest_empty_state_percent": {"Ce 4f": 97, "Ac 6d": 1, "U 6d": 1}}, "structure": {"cell": {"a": 4.041, "b": 5.512, "c": 7.615}, "sites": [["Ce", "2q", 0, 0, 0.2553], ["Ac", "1f", 0.5, 0.5, 0], ["U", "1h", 0.5, 0.5, 0.5], ["O", "2m", 0, 0.2286, 0], ["O", "2n", 0, 0.2613, 0.5], ["O", "4v", 0.5, 0.2472, 0.2788]], "relaxed_in": "r²SCAN+U (U = 1 eV on Ce and 1 eV on uranium)", "starting_structure": "a calculated one from the Alexandria database"}, "ground_state": {"method": "r²SCAN+U", "program": "dft", "energy_above_hull_meV_per_atom": 49, "magnetic_order": "antiferromagnetic"}, "notes_on_the_results": {"notes": ["The remaining notes are on the crystal's structure and ground state.", "The electrons with a U may settle in several states, and this is the lowest that a search found in this cell."]}, "run_times": {"this_property": ["r²SCAN+U single point with density of states (24 atoms, 5×5×5 k-mesh, 10×10×10 k-mesh for the density of states, spin-polarised): 2.5 min on 16 vCPUs (Intel Xeon)."]}}